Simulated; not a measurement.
{"series": "Selective deposition: a molecule's loss from a layer of SiMe₂(NMe₂)₂ [bis(dimethylamino)dimethylsilane] on each surface, by H₂O [water]", "what_changes": "the surface", "about": "These values are gathered from the members' own records, and the series may have further members that aren't given here. A pair of members is compared in the methods that have both. The methods disagree on it if two put it in opposite orders, each by more than any stated margin, and it's otherwise too close to tell if one is within that margin. Signs are counted likewise. A percentage is null where the mean size is within the margin. Agreement between methods doesn't show that they're right.", "quantities": [{"quantity": "the energy of the fastest reaction's top, from the reactants, in eV", "methods_and_checks": ["Each member is the first loss from one small, full layer, of a molecule from its better-held half (or of the nearest pairs, for a disulfide). A molecule's going back as it came is left out of the losses by heat. Which sorts were searched depends on what lies near those molecules, such as a proton of the face's, so a difference between members may be their packings' doing. A lower path, or another reaction altogether, may exist. Plane-wave PAW DFT on slabs in the DFT code. Learned potentials proposed the structures, r²SCAN+rVV10 converged them, and any other method is a single point on those. Energies have no zero-point terms. The fastest of the searched reactions is taken for each member, by transition-state theory at 250 °C and 10 Pa, so its sort can change along the series. No rate can exceed the gas's collisions with a site. A star marks what is bound to the surface, and an amorphous face is one small patch, whose sites may not be typical. A product can fall back until its by-product leaves, or until a further step uses it up, which is assumed to take a second. An H atom that splits off an arriving molecule on a metal is assumed not to return. This method's transition states missed our check against measurements: r²SCAN+rVV10 put 18 of 19, mostly of small molecules on silicon and metals, lower against the gas than experiments do, and was off by 0.38 eV on average (76% of their mean size, or 3.7 decades in a rate at 250 °C), and rev-vdW-DF2 by 0.30 eV (59%). A second check judged r²SCAN+rVV10's mean errors by pass marks that we fixed beforehand. Its measurements are mostly of small molecules, and its desorptions mostly of weakly bound ones, near 200 K. The 55 free-energy barriers to desorption from metals were 22% off, mostly too high, which passes, but is no better than guessing one value for all (rev-vdW-DF2 was 30% off, mostly too low, and misses). Without Au and Ag r²SCAN+rVV10's error is 32%, which would miss. The 31 on bare oxides and graphite were 18% off, which passes (rev-vdW-DF2 was 29% off, and misses). The 20 prefactors of desorption were 1.5 decades off, mostly too high, which only just passes, but is no better than guessing one value for all. The 16 free-energy barriers to a first reaction on metals were 26% off, mostly too low, which misses (rev-vdW-DF2 was 26% off, mostly too low, and misses). The 14 free-energy barriers to a layer's decomposition on metals were 51% off, mostly too high, which misses, and is no better than guessing one value for all (rev-vdW-DF2 was 50% off, and misses). The worst was four times too high, in a perfect layer that left its fragments no free site, and 3 more layers gave no value. The 10 chances that a precursor reacts at a collision were 4.2 decades off, too high in 8, which misses, and is no better than guessing one value for all (rev-vdW-DF2 was 4.0 decades off, too high in 8, and misses). About half of those references are our estimates from the dose that saturates a face, whereas the calculation is for its best site. The 12 chances that H₂ or CH₄ reacts at a collision with a metal were 1.6 decades off, too high in 12, which passes (rev-vdW-DF2 was 1.0 decades off, too high in 10, and passes). The 43 full layers' densities were 27% off, which misses. On metals the outcome was right for 42 of 43 molecules that react on heating, and 18 of 27 that leave whole, which misses. Another 5 of its slowest cases hadn't ended. No rate was checked for a precursor of Mo, Ru or Hf, on a native oxide, or for any precursor on a layer. These are calculated steps on ideal slabs, and no forecast of whether or where a film grows, even where the methods agree. A rule that we built on such steps called 22 of 50 published cases of selective deposition rightly (44%), where always saying “no selectivity” gets 25."], "members": [{"member": "Cu₂O(100) with 5.6 bridging OH per nm² (a model of copper's native oxide)", "note": "C₄H₁₂NOSi* + H₂O → C₄H₁₃NOSi + OH*. Its saddle is very loose, or another motion's.", "r²SCAN+rVV10": 0.8, "rev-vdW-DF2": 0.86, "optB88-vdW": 0.85, "HSE06-D3(BJ)": 1.34}, {"member": "a disordered RuO₂ layer on Ru(0001), with 3.8 OH per nm² (a model of ruthenium's native oxide)", "note": "C₄H₁₂NOSi* + H₂O → C₄H₁₃NOSi + OH*. A stretch of its way has no located saddle, and a higher one may lie there. In r²SCAN+rVV10 its products lie 0.65 eV above that top, which can matter more to its rate. The face has rearranged under the bound molecule, in that 1 of its Ru–O bonds parted. The binding includes that, and no barrier to it was searched for. The layer is crowded, in that its weakest molecule gains 0.4 eV less than a lone one in r²SCAN+rVV10. Any one molecule's loss can relieve that, so a fast loss may only thin the layer. ", "r²SCAN+rVV10": -0.08, "rev-vdW-DF2": 0.14, "optB88-vdW": 0.07}, {"member": "amorphous Al₂O₃ with 7.2 OH per nm²", "note": "C₄H₁₂NOSi* + H₂O → C₄H₁₃NOSi + OH*. In r²SCAN+rVV10 its products lie 0.69 eV above that top, which can matter more to its rate. The layer is crowded, in that its weakest molecule gains 0.3 eV less than a lone one in r²SCAN+rVV10. Any one molecule's loss can relieve that, so a fast loss may only thin the layer. ", "r²SCAN+rVV10": 0.3, "rev-vdW-DF2": 0.44, "optB88-vdW": 0.41, "ωB97M-V": 0.41}, {"member": "amorphous HfO₂ with 6.7 OH per nm²", "note": "C₄H₁₂NOSi* + H₂O → C₄H₁₃NOSi + OH*. In r²SCAN+rVV10 its products lie 1.07 eV above that top, which can matter more to its rate. ", "r²SCAN+rVV10": -0.08, "rev-vdW-DF2": -0.01, "optB88-vdW": -0.1, "HSE06-D3(BJ)": 0.02, "ωB97M-V": -0.02}, {"member": "amorphous MoO₃ with 4.1 OH per nm² (a model of molybdenum's native oxide)", "note": "C₄H₁₂NSi* + H₂O → C₄H₁₃NOSi + H*. Its top is no saddle, but a structure on the way that stands in for one, so it's rough. An estimate of a top's vibrations is raised by 0.18 eV at 500 K, which is the median excess of the calculated ones in like losses. In r²SCAN+rVV10 its products lie 1.05 eV above that top, which can matter more to its rate. D3's coefficients for Mo switch near these structures, by a step of about 0.17 eV for each such atom, so HSE06-D3(BJ)'s values are less sure. The layer is crowded, in that its weakest molecule gains 0.3 eV less than a lone one in r²SCAN+rVV10. Any one molecule's loss can relieve that, so a fast loss may only thin the layer.", "r²SCAN+rVV10": -0.17, "rev-vdW-DF2": -0.13, "optB88-vdW": -0.16, "HSE06-D3(BJ)": -0.07}, {"member": "amorphous SiO₂ with 4.1 OH per nm²", "note": "C₄H₁₂NSi* + H₂O → C₄H₁₃NOSi + H*. The layer is crowded, in that its weakest molecule gains 0.5 eV less than a lone one in r²SCAN+rVV10. Any one molecule's loss can relieve that, so a fast loss may only thin the layer.", "r²SCAN+rVV10": 0.93, "rev-vdW-DF2": 0.92, "optB88-vdW": 0.92, "HSE06-D3(BJ)": 1.05, "ωB97M-V": 1.04}, {"member": "amorphous Ta₂O₅ with 4.7 OH per nm²", "note": "C₄H₁₂NOSi* + H₂O → C₄H₁₃NOSi + OH*. Another proposed path, which might be lower, came to nothing in DFT. In r²SCAN+rVV10 its products lie 1.07 eV above that top, which can matter more to its rate. The layer is crowded, in that its weakest molecule gains 0.8 eV less than a lone one in r²SCAN+rVV10. Any one molecule's loss can relieve that, so a fast loss may only thin the layer.", "r²SCAN+rVV10": 0.03, "rev-vdW-DF2": 0.08, "optB88-vdW": 0.02, "HSE06-D3(BJ)": 0.11, "ωB97M-V": 0.13}, {"member": "amorphous TiO₂ with 4.1 OH per nm²", "note": "C₄H₁₂NOSi* + H₂O → C₄H₁₃NOSi + OH*. A stretch of its way has no located saddle, and a higher one may lie there. In r²SCAN+rVV10 its products lie 0.71 eV above that top, which can matter more to its rate. The layer is crowded, in that its weakest molecule gains 0.3 eV less than a lone one in r²SCAN+rVV10. Any one molecule's loss can relieve that, so a fast loss may only thin the layer. ", "r²SCAN+rVV10": 0.35, "HSE06-D3(BJ)": 0.61}, {"member": "bare C54-TiSi₂(001)", "note": "C₄H₁₂NSi* + H₂O → C₄H₁₃NSi + OH*. ", "r²SCAN+rVV10": -0.14, "rev-vdW-DF2": -0.12, "optB88-vdW": -0.17}, {"member": "bare Co(0001)", "note": "C₆H₁₇N₂Si* + H₂O → SiMe₂(NMe₂)₂ + OH*. Its cell is the wider one.", "r²SCAN+rVV10": 0.53, "rev-vdW-DF2": 0.65, "optB88-vdW": 0.61}, {"member": "bare Mo(110)", "note": "C₆H₁₇N₂Si* + H₂O → SiMe₂(NMe₂)₂ + OH*. Its cell is the wider one. The face has rearranged under the bound molecule, in that 1 of its Mo–N bonds parted. The binding includes that, and no barrier to it was searched for. The layer is crowded, in that its weakest molecule gains 1.3 eV less than a lone one in r²SCAN+rVV10. Any one molecule's loss can relieve that, so a fast loss may only thin the layer. ", "r²SCAN+rVV10": 0.25, "rev-vdW-DF2": 0.36, "optB88-vdW": 0.3}, {"member": "bare Pt(111)", "note": "C₆H₁₇N₂Si* + H₂O → SiMe₂(NMe₂)₂ + OH*. In r²SCAN+rVV10 its products lie 0.89 eV above that top, which can matter more to its rate. Its cell is the wider one. The layer is crowded, in that its weakest molecule gains 0.8 eV less than a lone one in r²SCAN+rVV10. Any one molecule's loss can relieve that, so a fast loss may only thin the layer.", "r²SCAN+rVV10": 1.2, "rev-vdW-DF2": 1.29, "optB88-vdW": 1.31}, {"member": "bare Ru(0001)", "note": "C₆H₁₇N₂Si* + H₂O → SiMe₂(NMe₂)₂ + OH*. In r²SCAN+rVV10 its products lie 0.40 eV above that top, which can matter more to its rate. Its cell is the wider one. The layer is crowded, in that its weakest molecule gains 1.4 eV less than a lone one in r²SCAN+rVV10. Any one molecule's loss can relieve that, so a fast loss may only thin the layer.", "r²SCAN+rVV10": 0.38, "rev-vdW-DF2": 0.51, "optB88-vdW": 0.49}, {"member": "bare W(110)", "note": "C₄H₁₂NSi* + H₂O → C₄H₁₃NOSi + H*. In r²SCAN+rVV10 its products lie 0.56 eV above that top, which can matter more to its rate. Its cell is the wider one. The layer is crowded, in that its weakest molecule gains 0.4 eV less than a lone one in r²SCAN+rVV10. Any one molecule's loss can relieve that, so a fast loss may only thin the layer. ", "r²SCAN+rVV10": -0.08, "rev-vdW-DF2": 0.04, "optB88-vdW": 0.07}, {"member": "methylated amorphous SiO₂ (a model of SiOCH), with 2.8 Si–CH₃ and 1.4 OH per nm²", "note": "C₄H₁₂NSi* + H₂O → C₄H₁₃NOSi + H*.", "r²SCAN+rVV10": 1.25, "rev-vdW-DF2": 1.21, "optB88-vdW": 1.22, "HSE06-D3(BJ)": 1.38, "ωB97M-V": 1.32}, {"member": "wurtzite CoO(0001) with 5.7 bridging OH per nm² (a model of cobalt's native oxide)", "note": "C₄H₁₂NOSi* + H₂O → C₄H₁₃NOSi + OH*. In r²SCAN+rVV10 its products lie 0.79 eV above that top, which can matter more to its rate. The face has rearranged under the bound molecule, in that 1 of its Co–O bonds parted. The binding includes that, and no barrier to it was searched for. On the cobalt oxide, rev-vdW-DF2 and optB88-vdW nearly close the slab's gap (to 0.1 and 0.2 eV, against 0.9 in r²SCAN+rVV10 and 2.6 in HSE06-D3(BJ)), so their values there deserve less trust. For two layers' loss by heat they put the products 0.4 to 1.1 eV (18 to 36%) below r²SCAN+rVV10's, where HSE06-D3(BJ) put them 0.3 eV above.", "r²SCAN+rVV10": 0.11, "rev-vdW-DF2": 0.16, "optB88-vdW": 0.17, "HSE06-D3(BJ)": 0.27}, {"member": "β-Si₃N₄(0001) with 6.0 OH and 6.0 NH per nm²", "note": "C₄H₁₂NSi* + H₂O → C₄H₁₃NOSi + H*.", "r²SCAN+rVV10": 1.01, "rev-vdW-DF2": 1.09, "optB88-vdW": 1.1, "HSE06-D3(BJ)": 1.22, "ωB97M-V": 1.22}]}, {"quantity": "the fastest reaction's barrier from the bound molecule, in eV"}, {"quantity": "the fastest reaction's effective free-energy barrier G at 250 °C and 10 Pa, in eV, such that its rate for a site is (kT/h) exp(−G/kT)"}]}